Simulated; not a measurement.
{"series": "Core levels after a step on hydroxylated α-Al₂O₃(0001), with 15.3 bridging OH per nm²: MgCp₂ loses one Cp after another, the first as it arrives from the gas", "what_changes": "the number of ligands already lost", "about": "These values are gathered from the members' own records, and the series may have further members that aren't given here. A pair of members is compared in the methods that have both. The methods disagree on it if two put it in opposite orders, each by more than any stated margin, and it's otherwise too close to tell if one is within that margin. Signs are counted likewise. A percentage is null where the mean size is within the margin. Agreement between methods doesn't show that they're right.", "quantities": [{"quantity": "Mg 2p3/2 binding energy from the clean face's vacuum level, in eV", "methods_and_checks": ["Plane-wave PAW DFT in VASP 6.6.1, as the difference of total energies with and without a core hole, corrected on a surface for the hole's periodic images. Each functional takes the same structure, which r²SCAN+rVV10 in our DFT code relaxed, mostly from a learned potential's proposal. Each element's binding energies are tied to one measured line, so the functionals' agreement on their size shows little, and it's their changes between members that test them. The runs have a frozen core, and on our test molecules r²SCAN's 2p shifts of Al, Si, P and S were on average 6 to 7% larger than all-electron PySCF's, by up to 0.6 eV, and some metals' were off by as large a share or more. A small shift whose initial- and final-state parts nearly cancel can be off by a larger one. A member with unlike atoms of an element gives the sort that its note names. Unless the quantity names an element, that atom can be of another element from one member to the next, as the one that binds comes first. Outside metals each face has its own zero, its vacuum level, so a change of binding energy between faces includes that of their potentials, and spectra wouldn't show it as it stands. Members can differ in their site and coverage, and their own records have the known errors."], "members": [{"member": "0", "note": "2p3/2 of Mg in C5H5Mg, bonded to 5 C, and to 3 O of the surface; its sort is unchecked against measurements", "r²SCAN": 53.82, "HSE06": 53.89, "PBEsol": 53.66}, {"member": "1", "note": "2p3/2 of Mg, bonded to 3 O of the surface; its sort is unchecked against measurements", "r²SCAN": 53.96, "HSE06": 54.07, "PBEsol": 53.84}], "agreement": {"margin": 0.1, "all methods": {"on_each_member's_sign": {"agree": 2, "disagree": 0}, "on_each_pair's_order": {"agree": 1, "disagree": 0}}, "HSE06 against r²SCAN": {"on_each_member's_sign": {"agree": 2, "disagree": 0}, "on_each_pair's_order": {"agree": 1, "disagree": 0}, "mean_difference": 0.09, "mean_absolute_difference_as_percent_of_the_mean_size": 0.2, "mean_absolute_difference_in_changes_between_members_as_percent_of_their_mean_size": 28.6}, "PBEsol against r²SCAN": {"on_each_member's_sign": {"agree": 2, "disagree": 0}, "on_each_pair's_order": {"agree": 1, "disagree": 0}, "mean_difference": -0.14, "mean_absolute_difference_as_percent_of_the_mean_size": 0.3, "mean_absolute_difference_in_changes_between_members_as_percent_of_their_mean_size": 28.6}}}, {"quantity": "shift from the substrate's own line, of a surface atom that the species has changed, in eV", "methods_and_checks": ["Plane-wave PAW DFT in VASP 6.6.1, as the difference of total energies with and without a core hole, corrected on a surface for the hole's periodic images. Each functional takes the same structure, which r²SCAN+rVV10 in our DFT code relaxed, mostly from a learned potential's proposal. Each element's binding energies are tied to one measured line, so the functionals' agreement on their size shows little, and it's their changes between members that test them. The runs have a frozen core, and on our test molecules r²SCAN's 2p shifts of Al, Si, P and S were on average 6 to 7% larger than all-electron PySCF's, by up to 0.6 eV, and some metals' were off by as large a share or more. A small shift whose initial- and final-state parts nearly cancel can be off by a larger one. A member with unlike atoms of an element gives the sort that its note names. Unless the quantity names an element, that atom can be of another element from one member to the next, as the one that binds comes first. Outside metals each face has its own zero, its vacuum level, so a change of binding energy between faces includes that of their potentials, and spectra wouldn't show it as it stands. Members can differ in their site and coverage, and their own records have the known errors."], "members": [{"member": "0", "note": "1s of surface O bonded to 2 Al, and to Mg of the species; its sort is unchecked against measurements", "r²SCAN": -1.21, "HSE06": -1.21, "PBEsol": -1.15}, {"member": "1", "note": "1s of surface O bonded to 2 Al, and to Mg of the species; its sort is unchecked against measurements", "r²SCAN": -0.86, "HSE06": -0.85, "PBEsol": -0.82}], "agreement": {"margin": 0.1, "all methods": {"on_each_member's_sign": {"agree": 2, "disagree": 0}, "on_each_pair's_order": {"agree": 1, "disagree": 0}}, "HSE06 against r²SCAN": {"on_each_member's_sign": {"agree": 2, "disagree": 0}, "on_each_pair's_order": {"agree": 1, "disagree": 0}, "mean_difference": 0.005, "mean_absolute_difference_as_percent_of_the_mean_size": 0.5, "mean_absolute_difference_in_changes_between_members_as_percent_of_their_mean_size": 2.9}, "PBEsol against r²SCAN": {"on_each_member's_sign": {"agree": 2, "disagree": 0}, "on_each_pair's_order": {"agree": 1, "disagree": 0}, "mean_difference": 0.05, "mean_absolute_difference_as_percent_of_the_mean_size": 4.8, "mean_absolute_difference_in_changes_between_members_as_percent_of_their_mean_size": 5.7}}}]}